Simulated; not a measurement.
{"formula": "MgIn2Te4", "space_group": "P-42m", "property": "electronic permittivity and Born charges", "method": {"name": "HSE06 perturbation theory, with the ions held, on the structure from r²SCAN+rVV10", "program": "dft", "known_error": "In our tests of HSE06 on 19 crystals without moments, the electronic permittivity was typically 2% from the measured one, and at worst 35% too low."}, "notes": ["The indices and the reflectance, at normal incidence, hold well below the gap and above the vibrations, and the polarisability is by Clausius and Mossotti's relation. A single permittivity is a mean over directions, and the single index and the reflectance follow from the mean electronic permittivity. The principal indices are listed lowest first, and the birefringence is their spread.", "Tensors have x along a and y in the plane of a and b, and a Born tensor is that of the atom at its site's listed position, with a row for each direction of the field.", "The structure's stability wasn't tested in HSE06.", "The values leave out spin–orbit coupling.", "The remaining notes are on the crystal's structure and ground state.", "The gap in r²SCAN+rVV10 is typically 20 to 30% too narrow, by our tests.", "With spin–orbit coupling a gap in r²SCAN+rVV10 is usually too narrow, so it needn't be nearer the real one than the gap without."], "caution": "Some of these results are doubtful; see the notes after them.", "structure": {"cell": {"a": 6.244, "c": 6.311}, "sites": [["Mg", "1a", 0, 0, 0], ["In", "2f", 0.5, 0, 0.5], ["Te", "4n", 0.2717, 0.2717, 0.2261]], "relaxed_in": "r²SCAN+rVV10", "starting_structure": "a calculated one from the Alexandria database"}, "values": {"electronic_permittivity": 7.41, "refractive_index": 2.72, "principal_refractive_indices": [2.687, 2.74, 2.74], "birefringence": 0.053, "reflectance_below_the_gap": 0.214, "electronic_polarisability_Å3_per_formula_unit": 40.0, "electronic_permittivity_tensor": [[7.51, 0, 0], [0, 7.51, 0], [0, 0, 7.22]], "born_charges_e": [{"site": "Mg", "mean": 1.88, "tensor": [[1.68, 0, 0], [0, 1.68, 0], [0, 0, 2.28]]}, {"site": "In", "mean": 2.75, "tensor": [[2.93, 0, 0], [0, 3.01, 0], [0, 0, 2.32]]}, {"site": "Te", "mean": -1.85, "tensor": [[-1.9, 0.72, -0.27], [0.72, -1.9, -0.27], [-0.4, -0.4, -1.73]]}]}, "ground_state": {"method": "r²SCAN+rVV10", "program": "dft", "energy_above_hull_meV_per_atom": 0, "magnetic_order": "none"}, "notes_on_the_results": {"notes": ["Where the gap without exact exchange is narrow or closed, as it is here, HSE06's electronic permittivity can be far off."]}, "run_times": {"this_property": ["HSE06 single point (7 atoms, 36 k-points): 33 s on 16 vCPUs (Intel Xeon).", "HSE06 DFPT permittivity and Born charges with their ground state (7 atoms, 36 k-points, 144-point k-mesh for the field's response in a reduced basis, 10×10×10 k-mesh for the sum of the electric susceptibility, 2×2×2 k-mesh for the exact exchange in that response): 12 min on 32 vCPUs (Intel Xeon).", "Together these used 6.4 vCPU-hours."]}}